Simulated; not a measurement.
{"formula": "MgAu2O4", "space_group": "I4_1/a", "property": "Seebeck coefficient against doping and temperature", "of": {"carriers": "holes"}, "method": {"name": "Boltzmann equation at a constant relaxation time, on r²SCAN's bands with spin–orbit coupling", "program": "The DFT code and BoltzTraP2 26.3.1", "known_error": "In our only tests with gaps over 1 eV in r²SCAN, on three oxides and TiCoSb, whose gaps reach 2.2 eV, it fell short of all 14 measured coefficients, typically by a third."}, "notes": ["BoltzTraP2 interpolated the bands from 397 k-points that symmetry leaves distinct, and misses further points near the edges by about 1 meV.", "Each mass is that of one parabolic band with as many holes and the same conductivity or Seebeck coefficient.", "While one sign of carrier conducts, the coefficient depends on how the relaxation time changes with energy, and not on its length. The second set of values has scattering in proportion to the density of states, which in doped crystals missed measurements by more, nearly always falling short, and sometimes had the wrong sign.", "Doping only moves the Fermi level in the static crystal's bands, which is crude at 10²¹ per cm³. Phonon drag and polarons are left out, and whether the crystal can be so doped or so heated isn't calculated.", "The remaining notes are on the crystal's structure and ground state.", "In our tests on compounds of Rh, Ir, Pd, Pt or Au with oxygen or a halogen, the gap in r²SCAN was typically 30 to 50% narrower than HSE06's, which may itself be too wide.", "With spin–orbit coupling a gap in r²SCAN is usually too narrow, so it needn't be nearer the real one than the gap without."], "caution": "Some of these results are doubtful; see the notes after them.", "structure": {"origin_choice": 2, "cell": {"a": 5.697, "c": 10.212}, "sites": [["Mg", "4a", 0, 0.25, 0.125], ["Au", "8d", 0, 0, 0.5], ["O", "16f", 0.1852, 0.0607, 0.3351]], "relaxed_in": "r²SCAN", "starting_structure": "a guess, made by putting other elements into another crystal's structure, and relaxing or resizing it with learned potentials"}, "values": {"net_doping_per_cm3": [1e+18, 1e+19, 1e+20, 1e+21], "seebeck_coefficient_microvolt_per_K": {"300 K": [646, 451, 283, 153], "600 K": [778, 579, 383, 189], "900 K": [803, 604, 406, 204]}, "seebeck_coefficient_with_scattering_by_density_of_states_microvolt_per_K": {"300 K": [492, 298, 131, 111], "600 K": [683, 486, 300, 172], "900 K": [766, 568, 373, 196]}, "seebeck_coefficient_by_axis_microvolt_per_K": {"a": {"300 K": [649, 455, 287, 154], "600 K": [779, 581, 384, 190], "900 K": [804, 605, 407, 205]}, "c": {"300 K": [571, 375, 194, 55], "600 K": [682, 484, 289, 114], "900 K": [749, 554, 358, 180]}}, "conductivity_over_relaxation_time_1e18_per_ohm_m_s": {"300 K": [0.026, 0.26, 2.5, 27], "600 K": [0.026, 0.26, 2.7, 27], "900 K": [0.026, 0.26, 2.6, 25]}, "conductivity_over_relaxation_time_by_axis_1e18_per_ohm_m_s": {"a": {"300 K": [0.037, 0.37, 3.7, 40], "600 K": [0.039, 0.39, 3.9, 40], "900 K": [0.038, 0.38, 3.8, 37]}, "c": {"300 K": [0.0033, 0.032, 0.28, 1.3], "600 K": [0.0015, 0.015, 0.15, 0.96], "900 K": [0.001, 0.01, 0.1, 0.81]}}, "undoped_seebeck_coefficient_microvolt_per_K": {"900 K": 692}, "undoped_seebeck_coefficient_with_scattering_by_density_of_states_microvolt_per_K": {"900 K": 785}, "undoped_seebeck_coefficient_by_axis_microvolt_per_K": {"a": {"900 K": 865}, "c": {"900 K": -928}}, "undoped_conductivity_over_relaxation_time_1e18_per_ohm_m_s": {"900 K": 0.0005}, "undoped_conductivity_over_relaxation_time_by_axis_1e18_per_ohm_m_s": {"a": {"900 K": 0.00068}, "c": {"900 K": 0.00015}}, "undoped_carriers_of_each_sign_per_cm3": {"900 K": 1.6e+16}, "fermi_level_below_the_valence_band_top_eV": {"300 K": [-0.11, -0.05, 0.02, 0.11], "600 K": [-0.3, -0.18, -0.06, 0.08], "900 K": [-0.51, -0.33, -0.15, 0.04]}, "conductivity_mass_in_electron_masses": {"300 K": [1.1, 1.1, 1.1, 1.1], "600 K": [1.1, 1.1, 1.1, 1.0], "900 K": [1.1, 1.1, 1.1, 1.1]}, "seebeck_mass_in_electron_masses": {"300 K": [3.3, 3.3, 4.1, 6.3], "600 K": [4.5, 4.5, 4.5, 4.4], "900 K": [3.7, 3.7, 3.6, 3.3]}, "highest_power_factor_over_relaxation_time_1e10_W_per_m_K2_s": {"300 K": 63, "600 K": 96, "900 K": 110}, "doping_at_that_power_factor_per_cm3": {"300 K": 1e+21, "600 K": 1e+21, "900 K": 1e+21}, "seebeck_coefficient_at_that_power_factor_microvolt_per_K": {"300 K": 153, "600 K": 189, "900 K": 204}, "gap_of_these_bands_eV": 1.71}, "ground_state": {"method": "r²SCAN", "program": "dft", "energy_above_hull_meV_per_atom": 0, "magnetic_order": "none"}, "notes_on_the_results": {"notes": ["The bands have a gap of 1.71 eV, against a gap of 1.86 eV without spin–orbit coupling.", "Within 0.3 eV of their top, the valence bands have maxima at Γ (one valley) and at Γ (one valley, 0.12 eV lower).", "The undoped values hang on the gap, and the coefficient above all on the assumption that electrons and holes have the same relaxation time. At 900 K they hold only for a perfect crystal, since a real one's defects can outnumber so few carriers. At 900 K the coefficient can be tens of μV/K off, since the sums count no state over 18 kT from the Fermi level. At 300 and 600 K the gap is too wide for the sums to give them.", "The values without an axis are for grains of all orientations side by side. It can conduct under 5% as well along c as it does at best, so the coefficient there is of little use.", "The highest power factor is sought among the dopings of 10¹⁷ to 10²¹ per cm³ that give the coefficient the carriers' own sign, and leave the Fermi level within 0.5 eV of the gap. At 300, 600 and 900 K it is still rising at one of those limits."]}, "run_times": {"this_property": ["r²SCAN+SOC single point with band energies, 3 runs (14 atoms, 4×4×4 k-mesh): from 11 s (bands at 39 k-points) to 44 s (bands at 262 k-points) on 16 vCPUs (Intel Xeon), summing to 82 s.", "BoltzTraP2, band interpolation and Boltzmann transport (14 atoms, 10 bands, 397 irreducible k-points): 5 s on 4 vCPUs (AMD EPYC).", "BoltzTraP2, band interpolation and search for valleys (14 atoms, 10 bands, 397 irreducible k-points): 3 s on 4 vCPUs (AMD EPYC).", "Together these used 22 vCPU-minutes."]}}